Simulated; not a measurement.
{"formula": "Rb2SrPaS4", "space_group": "P2/m", "property": "relaxed structure and formation energy", "method": {"name": "r²SCAN+rVV10", "program": "dft", "known_error": "On compounds of Pa to Cm in our tests, with or without rVV10, it missed over 50 measured formation enthalpies by 0.07 to 0.08 eV per atom and 147 volumes by 2.2% on average. Its competing phases and elements may have used any of our builds. Put on one zero, their energies agreed within 0.13 meV per atom in nine of ten, but about one magnetic run in fifty ended in another state."}, "notes": ["A learned potential took the relaxation's first steps, and DFT finished it. No distortion of lower symmetry was looked for, except any that an order of spins or orbitals brings, so the crystal may be unstable against one.", "The values with spin–orbit coupling rest on a further run, with no atom moved and the spins started along c. All the others leave it out. With Pa to Cm we haven't tested the coupling's effect on the formation energy against measurement, and it can differ much between functionals and between programs.", "The hull is built from a list of measured and predicted phases of these elements, in the same method. Most of those were relaxed by a learned potential and then loosely by DFT, which in a few left the potential's cell as it was.", "In our tests the cohesive energies of Th to Cm missed by up to 1 eV per atom.", "A label such as Rb1 counts that element's sites, in the structure's order.", "Our list of phases has no other structure of this formula, so none was compared.", "Few compounds of Pa have been made, so a missing competing phase is likelier than usual.", "A partly filled 5f shell has several states in r²SCAN, and a calculation can end in one that is up to 0.1 eV per atom above the lowest, with another gap and another ranking of the magnetic orders.", "The moments on protactinium are the spins alone, without the orbital moment, which opposes the spin and is usually as large or larger. The real moments on protactinium, and their order, may be quite different, or they may vanish.", "Protactinium has no stable isotope, so this crystal is radioactive.", "With spin–orbit coupling a gap in r²SCAN+rVV10 is usually too narrow, so it needn't be nearer the real one than the gap without.", "r²SCAN+rVV10 can choose the wrong magnetic order, or give one to a crystal that really has none."], "caution": "Some of these results are doubtful; see the notes after them.", "values": {"formation_energy_eV_per_atom": -1.95, "energy_above_hull_meV_per_atom": 0, "cohesive_energy_eV_per_atom": 4.8, "band_gap_eV": 0.62, "gap_is_direct": false, "least_direct_gap_eV": 0.73, "density_g_per_cm3": 4.34, "volume_Å3_per_atom": 29.53, "magnetic_order": "ferromagnetic", "kind_of_order_is_decided_in_this_method": false, "net_moment_μB_per_formula_unit": 1.0, "formation_energy_with_spin_orbit_eV_per_atom": -1.949, "band_gap_with_spin_orbit_eV": 0.47, "dimensions_of_bonding": 3, "is_polar": false, "nearest_neighbours_Å": {"Pa–S": 2.72, "Sr–S": 2.97, "Rb–S": 3.26}, "neighbours": {"Rb1": "6 S (4 at 3.41 and 2 at 3.49 Å) [RbS₆ octahedron, angles 77 to 103°]", "Rb2": "6 S (2 at 3.26 and 4 at 3.28 Å) [RbS₆ octahedron, angles 75 to 105°]", "Sr": "6 S (4 at 2.97 and 2 at 2.99 Å) [SrS₆ octahedron, angles 81 to 99°]", "Pa": "6 S (2 at 2.72 and 4 at 2.81 Å) [PaS₆ octahedron, angles 82 to 98°]", "S1": "1 Pa at 2.72 Å, 2 Sr at 2.97 Å and 3 Rb (2 at 3.28 and 1 at 3.49 Å)", "S2": "2 Pa at 2.81 Å, 1 Sr at 2.99 Å and 3 Rb (1 at 3.26 and 2 at 3.41 Å)"}, "lowest_mixture_of_other_formulas": [{"formula": "Rb2PaS3", "space_group": "C2/m", "share_of_atoms": 0.75, "formation_energy_eV_per_atom": -1.767, "structure_is_from": "Alexandria"}, {"formula": "SrS", "space_group": "Fm-3m", "share_of_atoms": 0.25, "formation_energy_eV_per_atom": -2.489, "structure_is_from": "the Materials Project"}], "energy_above_that_mixture_meV_per_atom": -3}, "structure": {"cell": {"a": 7.355, "b": 4.233, "c": 7.968, "beta": 107.75}, "sites": [["Rb", "1a", 0, 0, 0], ["Rb", "1e", 0.5, 0.5, 0], ["Sr", "1f", 0, 0.5, 0.5], ["Pa", "1g", 0.5, 0, 0.5], ["S", "2m", 0.2592, 0, 0.6995], ["S", "2n", 0.2864, 0.5, 0.3032]], "relaxed_in": "r²SCAN+rVV10", "before_relaxation": {"source": "a calculated one from the Alexandria database", "space_group": "P2/m", "cell": {"a": 7.43, "b": 4.243, "c": 8.062, "beta": 107.65}, "sites": [["Rb", "1a", 0, 0, 0], ["Rb", "1e", 0.5, 0.5, 0], ["Sr", "1f", 0, 0.5, 0.5], ["Pa", "1g", 0.5, 0, 0.5], ["S", "2m", 0.261, 0, 0.6968], ["S", "2n", 0.2888, 0.5, 0.3063]]}}, "notes_on_the_results": {"notes": ["Another state ties with parallel spins, which are shown by convention.", "Through its 6 S, Sr shares edges with 2 Sr and 4 Pa. Through its 6 S, Pa shares edges with 4 Sr and 2 Pa. That count leaves out Rb.", "The formation energy is relative to bcc Rb, fcc Sr (ferromagnetic in r²SCAN+rVV10, unlike the real metal; the moments lower that metal by about 8 meV per Sr atom), tetragonal Pa and orthorhombic S₈.", "The magnetic order is undecided, since the lowest states are too close to rank with confidence.", "The magnetic order is in doubt, since the runs that ranked the orders may have filled the orbitals differently.", "The band gap is indirect, from the zone-boundary point k = (0.5, 0.5, −0.5) to Γ. Both edges of the gap belong to the majority spin. The least direct gap within one spin lies at a point near k = (0.5, 0.38, −0.5). r²SCAN puts the filled 5f levels of protactinium too high and the empty ones too low, so the real gap may be much wider than r²SCAN's. Here k is in the reciprocal axes of the conventional cell.", "Spin–orbit coupling changes the gap by at most a third, and on average narrows the direct gaps by under a third of the least one, so the bands are taken not to be inverted by it."]}, "run_times": {"relaxation_and_ground_state": ["The learned potential PET-MAD, first guess at the structure, which DFT may not use (8 atoms): 11 s on 4 vCPUs (Intel Xeon).", "r²SCAN+rVV10 single point, 2 runs (8 atoms): 22 s (140 k-points, light settings) and 25 s (36 k-points, spin-polarised) on 4 vCPUs (Intel Xeon).", "r²SCAN+rVV10 single point, 5 runs (8 atoms, spin-polarised): from 8 s (150 k-points, light settings) to 21 s (192 k-points) on 16 vCPUs (Intel Xeon), summing to 60 s.", "r²SCAN+rVV10 relaxation, 4 runs (spin-polarised): from 2.2 min (8 atoms, 384 k-points, 4 steps) to 5.0 min (16 atoms, 40 k-points, 4 steps) on 16 vCPUs (Intel Xeon), summing to 12 min.", "r²SCAN+rVV10 single point, 12 runs (spin-polarised): from 21 s (16 atoms, 75 k-points, light settings) to 2.8 min (16 atoms, 90 k-points) on 16 vCPUs (Intel Xeon), summing to 12 min.", "r²SCAN+rVV10 single point with band energies, 2 runs (8 atoms, 384 k-points, spin-polarised): 76 s (bands at 40 k-points) and 97 s (bands at 168 k-points) on 16 vCPUs (Intel Xeon).", "r²SCAN+rVV10 single point with band energies (8 atoms, 54 k-points, bands at 17 k-points, spin-polarised): 63 s on 4 vCPUs (Intel Xeon).", "r²SCAN+rVV10+SOC single point with band energies, 2 runs (8 atoms, 54 k-points): 2.5 min (bands at 17 k-points) and 3.9 min (with a search for the band edges over many further k-points) on 16 vCPUs (Intel Xeon).", "Together these used 9.4 vCPU-hours."]}}